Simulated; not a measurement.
{"formula": "LiNb2O5", "space_group": "Cmcm", "property": "shifts of the vibrations at Γ with pressure", "method": {"name": "harmonic modes at Γ, from force constants by perturbation theory in r²SCAN, in cells with 2% less and more volume, with the shape and atoms relaxed", "program": "The DFT code, with our own scripts for the modes and their slopes", "known_error": "In our only test on a metal, Sb, the slope was nearly twice the measured one, while in 14 insulators without moments, half of 62 measured slopes, all under 10 cm⁻¹ per GPa, were met within 0.4."}, "notes": ["A Grüneisen parameter is −d ln ν/d ln V, and a slope is that times the frequency over the bulk modulus, both at zero pressure and 0 K.", "In our tests, two codes' Grüneisen parameters differed by up to 0.15 for lines above 170 cm⁻¹, and mostly by up to 0.4 for those from 90 to 150, and none under 90 was compared. For a line near 90 cm⁻¹ that pressure softens fast, they were −5.9 and −4.4.", "In our tests on 20 non-magnetic metals in r²SCAN, 1.5 times the k-points along each axis changed the highest line's Grüneisen parameter by 3% or less in 18, and by 10 and 14% in the other two.", "The k-points can move a metal's low modes far: in our tests a denser mesh raised one by half in one metal, and made a large imaginary one real in another."], "caution": "Some of these results are doubtful; see the notes after them.", "values": {"highest_mode_slope_cm-1_per_GPa": 3.9, "highest_mode_gruneisen_parameter": 0.64, "least_gruneisen_parameter_of_modes_from_50_cm-1": -0.8, "modes": [{"frequency_cm-1": 65, "symmetry": "B1u", "allowed_in": "infrared", "gruneisen_parameter": -0.8, "slope_cm-1_per_GPa": -0.4, "kinetic_energy_and_motion": "Nb 70%, O 29%"}, {"frequency_cm-1": 70, "symmetry": "Au", "allowed_in": "neither Raman nor infrared", "gruneisen_parameter": -0.5, "slope_cm-1_per_GPa": -0.3, "kinetic_energy_and_motion": "Nb 75%, O 25%"}, {"frequency_cm-1": 153, "symmetry": "B3g", "allowed_in": "Raman", "gruneisen_parameter": 1.5, "slope_cm-1_per_GPa": 1.8, "kinetic_energy_and_motion": "Nb 75%, O 24%"}, {"frequency_cm-1": 154, "symmetry": "B1g", "allowed_in": "Raman", "gruneisen_parameter": 1.7, "slope_cm-1_per_GPa": 2.0, "kinetic_energy_and_motion": "Nb 54%, Li 27%, O 20%"}, {"frequency_cm-1": 163, "symmetry": "B1g", "allowed_in": "Raman", "gruneisen_parameter": 3.5, "slope_cm-1_per_GPa": 4.4, "kinetic_energy_and_motion": "O 45%, Nb 29%, Li 26%"}, {"frequency_cm-1": 169, "symmetry": "B2u", "allowed_in": "infrared", "gruneisen_parameter": 0.2, "slope_cm-1_per_GPa": 0.3, "kinetic_energy_and_motion": "Nb 59%, O 40%"}, {"frequency_cm-1": 170, "symmetry": "B2g", "allowed_in": "Raman", "gruneisen_parameter": 0.61, "slope_cm-1_per_GPa": 0.8, "kinetic_energy_and_motion": "Nb 90%"}, {"frequency_cm-1": 181, "symmetry": "B2g", "allowed_in": "Raman", "gruneisen_parameter": -0.63, "slope_cm-1_per_GPa": -0.9, "kinetic_energy_and_motion": "O 94%"}, {"frequency_cm-1": 181, "symmetry": "B3u", "allowed_in": "infrared", "gruneisen_parameter": 6.24, "slope_cm-1_per_GPa": 8.8, "kinetic_energy_and_motion": "Li 87%; stretches Li–O"}, {"frequency_cm-1": 189, "symmetry": "Ag", "allowed_in": "Raman", "gruneisen_parameter": 1.33, "slope_cm-1_per_GPa": 1.9, "kinetic_energy_and_motion": "Nb 56%, O 37%"}, {"frequency_cm-1": 214, "symmetry": "B1g", "allowed_in": "Raman", "gruneisen_parameter": 1.87, "slope_cm-1_per_GPa": 3.1, "kinetic_energy_and_motion": "O 53%, Li 46%; stretches Li–O"}, {"frequency_cm-1": 229, "symmetry": "B3g", "allowed_in": "Raman", "gruneisen_parameter": 0.56, "slope_cm-1_per_GPa": 1.0, "kinetic_energy_and_motion": "Nb 64%, O 33%"}, {"frequency_cm-1": 249, "symmetry": "Ag", "allowed_in": "Raman", "gruneisen_parameter": 1.33, "slope_cm-1_per_GPa": 2.6, "kinetic_energy_and_motion": "Nb 65%, O 21%"}, {"frequency_cm-1": 251, "symmetry": "Au", "allowed_in": "neither Raman nor infrared", "gruneisen_parameter": -0.68, "slope_cm-1_per_GPa": -1.3, "kinetic_energy_and_motion": "O 86%"}, {"frequency_cm-1": 255, "symmetry": "B1u", "allowed_in": "infrared", "gruneisen_parameter": 0.5, "slope_cm-1_per_GPa": 1.0, "kinetic_energy_and_motion": "O 74%, Nb 26%; stretches Nb–O"}, {"frequency_cm-1": 260, "symmetry": "B3u", "allowed_in": "infrared", "gruneisen_parameter": -0.22, "slope_cm-1_per_GPa": -0.5, "kinetic_energy_and_motion": "O 86%"}, {"frequency_cm-1": 283, "symmetry": "B2u", "allowed_in": "infrared", "gruneisen_parameter": 0.62, "slope_cm-1_per_GPa": 1.4, "kinetic_energy_and_motion": "O 83%"}, {"frequency_cm-1": 285, "symmetry": "Ag", "allowed_in": "Raman", "gruneisen_parameter": 0.73, "slope_cm-1_per_GPa": 1.6, "kinetic_energy_and_motion": "O 67%, Nb 22%"}, {"frequency_cm-1": 296, "symmetry": "B1u", "allowed_in": "infrared", "gruneisen_parameter": 1.05, "slope_cm-1_per_GPa": 2.4, "kinetic_energy_and_motion": "O 72%, Li 27%"}, {"frequency_cm-1": 300, "symmetry": "B3g", "allowed_in": "Raman", "gruneisen_parameter": 0.84, "slope_cm-1_per_GPa": 2.0, "kinetic_energy_and_motion": "O 56%, Nb 42%"}, {"frequency_cm-1": 326, "symmetry": "B2u", "allowed_in": "infrared", "gruneisen_parameter": 1.65, "slope_cm-1_per_GPa": 4.2, "kinetic_energy_and_motion": "O 94%"}, {"frequency_cm-1": 351, "symmetry": "Ag", "allowed_in": "Raman", "gruneisen_parameter": 2.5, "slope_cm-1_per_GPa": 6.8, "kinetic_energy_and_motion": "Li 49%, O 43%; stretches Li–O"}, {"frequency_cm-1": 352, "symmetry": "B3u", "allowed_in": "infrared", "gruneisen_parameter": 0.26, "slope_cm-1_per_GPa": 0.7, "kinetic_energy_and_motion": "O 85%"}, {"frequency_cm-1": 355, "symmetry": "B2u", "allowed_in": "infrared", "gruneisen_parameter": 2.66, "slope_cm-1_per_GPa": 7.3, "kinetic_energy_and_motion": "Li 79%; stretches Li–O"}, {"frequency_cm-1": 357, "symmetry": "B1g", "allowed_in": "Raman", "gruneisen_parameter": 0.44, "slope_cm-1_per_GPa": 1.2, "kinetic_energy_and_motion": "O 86%"}, {"frequency_cm-1": 376, "symmetry": "B3g", "allowed_in": "Raman", "gruneisen_parameter": 1.39, "slope_cm-1_per_GPa": 4.1, "kinetic_energy_and_motion": "Li 80%, O 20%"}, {"frequency_cm-1": 416, "symmetry": "B1u", "allowed_in": "infrared", "gruneisen_parameter": 1.28, "slope_cm-1_per_GPa": 4.2, "kinetic_energy_and_motion": "Li 68%, O 31%; stretches Li–O"}, {"frequency_cm-1": 424, "symmetry": "B2u", "allowed_in": "infrared", "gruneisen_parameter": 0.58, "slope_cm-1_per_GPa": 1.9, "kinetic_energy_and_motion": "O 73%, Nb 24%"}, {"frequency_cm-1": 430, "symmetry": "Ag", "allowed_in": "Raman", "gruneisen_parameter": 0.61, "slope_cm-1_per_GPa": 2.0, "kinetic_energy_and_motion": "O 68%, Nb 21%"}, {"frequency_cm-1": 441, "symmetry": "B1u", "allowed_in": "infrared", "gruneisen_parameter": 1.26, "slope_cm-1_per_GPa": 4.3, "kinetic_energy_and_motion": "O 76%, Nb 23%; stretches Nb–O"}, {"frequency_cm-1": 452, "symmetry": "B3g", "allowed_in": "Raman", "gruneisen_parameter": 0.56, "slope_cm-1_per_GPa": 2.0, "kinetic_energy_and_motion": "O 84%; stretches Nb–O"}, {"frequency_cm-1": 464, "symmetry": "B3g", "allowed_in": "Raman", "gruneisen_parameter": 0.57, "slope_cm-1_per_GPa": 2.0, "kinetic_energy_and_motion": "O 96%; stretches Nb–O"}, {"frequency_cm-1": 471, "symmetry": "Ag", "allowed_in": "Raman", "gruneisen_parameter": 0.81, "slope_cm-1_per_GPa": 3.0, "kinetic_energy_and_motion": "O 98%; stretches Nb–O"}, {"frequency_cm-1": 484, "symmetry": "Ag", "allowed_in": "Raman", "gruneisen_parameter": 0.65, "slope_cm-1_per_GPa": 2.5, "kinetic_energy_and_motion": "O 77%, Nb 15%"}, {"frequency_cm-1": 519, "symmetry": "B2u", "allowed_in": "infrared", "gruneisen_parameter": 1.22, "slope_cm-1_per_GPa": 4.9, "kinetic_energy_and_motion": "O 79%, Nb 20%; stretches Nb–O"}, {"frequency_cm-1": 529, "symmetry": "Au", "allowed_in": "neither Raman nor infrared", "gruneisen_parameter": 2.08, "slope_cm-1_per_GPa": 8.6, "kinetic_energy_and_motion": "O 89%; stretches Nb–O"}, {"frequency_cm-1": 538, "symmetry": "B3u", "allowed_in": "infrared", "gruneisen_parameter": 2.1, "slope_cm-1_per_GPa": 8.8, "kinetic_energy_and_motion": "O 90%; stretches Nb–O"}, {"frequency_cm-1": 574, "symmetry": "B1u", "allowed_in": "infrared", "gruneisen_parameter": 1.19, "slope_cm-1_per_GPa": 5.3, "kinetic_energy_and_motion": "O 98%; stretches Nb–O"}, {"frequency_cm-1": 580, "symmetry": "B3g", "allowed_in": "Raman", "gruneisen_parameter": 1.35, "slope_cm-1_per_GPa": 6.1, "kinetic_energy_and_motion": "O 96%; stretches Nb–O"}, {"frequency_cm-1": 644, "symmetry": "B2g", "allowed_in": "Raman", "gruneisen_parameter": 1.23, "slope_cm-1_per_GPa": 6.1, "kinetic_energy_and_motion": "O 96%; stretches Nb–O"}, {"frequency_cm-1": 645, "symmetry": "B1g", "allowed_in": "Raman", "gruneisen_parameter": 1.32, "slope_cm-1_per_GPa": 6.6, "kinetic_energy_and_motion": "O 96%; stretches Nb–O"}, {"frequency_cm-1": 720, "symmetry": "B1u", "allowed_in": "infrared", "gruneisen_parameter": 0.65, "slope_cm-1_per_GPa": 3.6, "kinetic_energy_and_motion": "O 91%; stretches Nb–O"}, {"frequency_cm-1": 745, "symmetry": "B3g", "allowed_in": "Raman", "gruneisen_parameter": 0.67, "slope_cm-1_per_GPa": 3.9, "kinetic_energy_and_motion": "O 90%; stretches Nb–O"}, {"frequency_cm-1": 759, "symmetry": "B2u", "allowed_in": "infrared", "gruneisen_parameter": 0.68, "slope_cm-1_per_GPa": 4.0, "kinetic_energy_and_motion": "O 90%; stretches Nb–O"}, {"frequency_cm-1": 769, "symmetry": "Ag", "allowed_in": "Raman", "gruneisen_parameter": 0.64, "slope_cm-1_per_GPa": 3.9, "kinetic_energy_and_motion": "O 91%; stretches Nb–O"}], "bulk_modulus_GPa": 129, "percent_change_of_axes_for_1_percent_of_volume": {"a": 0.13, "b": 0.44, "c": 0.43}}, "structure": {"cell": {"a": 3.88, "b": 9.902, "c": 10.427}, "sites": [["Li", "4c", 0, 0.1774, 0.25], ["Nb", "8f", 0, 0.1374, 0.5741], ["O", "4c", 0, 0.7908, 0.25], ["O", "8f", 0, 0.0435, 0.1136], ["O", "8f", 0, 0.3149, 0.0533]], "relaxed_in": "r²SCAN", "starting_structure": "a calculated one from the Alexandria database"}, "ground_state": {"method": "r²SCAN", "program": "dft", "energy_above_hull_meV_per_atom": 50, "magnetic_order": "none"}, "notes_on_the_results": {"notes": ["If it's really a metal, free electrons largely hide the infrared lines.", "A separate calculation of its harmonic spectrum, by frozen waves, found no imaginary mode at its own wavevectors."]}, "run_times": {"this_property": ["r²SCAN relaxation in a fixed cell, 4 runs (16 atoms, 450 k-points): from 39 s to 82 s (both of those: 5 steps) on 4 vCPUs, summing to 4.2 min.", "r²SCAN relaxation in a fixed cell, 2 runs (16 atoms, 450 k-points): 13 s (4 steps) and 18 s (3 steps) on 16 vCPUs.", "r²SCAN DFPT Γ-point phonons with their ground state, 3 runs (16 atoms, 450 k-points): 19 to 36 min each on 16 vCPUs, summing to 85 min.", "Together these used 23 vCPU-hours."]}}